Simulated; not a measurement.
{"formula": "Mg2(BO3)F", "space_group": "Pnma", "property": "point defect", "of": {"defect": "N on O's site", "site": ["O", "4c", 0.2387, 0.25, 0.0025]}, "method": {"name": "DD-RSH-CAM supercell at one k-point, with the atoms held where r²SCAN left them after a search in PBEsol, and corrected for its size", "program": "VASP 6.6.1, with our DFT code for the band gap and the permittivities, and pydefect 0.10.1 for the correction", "known_error": "Four deep acceptors' levels were 0.4 to 1.2 eV deeper than measured."}, "notes": ["Only the nearest neighbours are listed, so longer bonds may be left out.", "The remaining notes are on the crystal's structure and ground state.", "The gap in r²SCAN is typically 20 to 30% too narrow, by our tests."], "caution": "Some of these results are doubtful; see the notes after them.", "values": {"host_band_gap_eV": 9.27, "stable_charges": [1, 0, -1], "transition_levels": [{"charges": "+1/0", "above_valence_band_eV": 0.74, "below_conduction_band_eV": 8.54}, {"charges": "0/-1", "above_valence_band_eV": 4.93, "below_conduction_band_eV": 4.34}]}, "structure": {"cell": {"a": 9.328, "b": 3.091, "c": 9.41}, "sites": [["Mg", "4c", 0.1017, 0.25, 0.1813], ["Mg", "4c", 0.1345, 0.25, 0.57], ["B", "4c", 0.173, 0.25, 0.87], ["O", "4c", 0.0285, 0.25, 0.8571], ["O", "4c", 0.2387, 0.25, 0.0025], ["O", "4c", 0.2569, 0.25, 0.7483], ["F", "4c", 0.0081, 0.25, 0.39]], "relaxed_in": "r²SCAN", "starting_structure": "a measured one from the Crystallography Open Database"}, "ground_state": {"method": "r²SCAN", "program": "our DFT code", "energy_above_hull_meV_per_atom": 4, "magnetic_order": "none"}, "notes_on_the_results": {"notes": ["Charges from +1 to −1 were calculated, in a supercell of 112 atoms whose images lie 11.2 Å apart. There, at one mean-value k-point, away from Γ, VASP relaxed eleven defect structures with PBEsol, and then, with r²SCAN, the best at each charge that the defect held. A relaxation stops, often at its first step in the second functional, once it is predicted to gain under 4 meV more in the first or 8 meV in the second, and that gain is counted. One that runs out of steps may have up to 50 meV left. The size correction (after Kumagai and Oba) uses a static permittivity of 5.9 to 9.1 by axis. Of three sites it is on the one that is lowest at a charge of −1, by 0.13 and 0.38 eV in PBEsol. Its other charges were started only there, and on another site its levels may differ.", "VASP then ran DD-RSH-CAM on three of the defect's structures and on the perfect cell, with the atoms held. Those are the states that were stable in r²SCAN or might become so, and the hybrid hasn't tested any other charge. The valence-band top is the perfect cell's highest level, moved by r²SCAN's step from its k-point to the true top, and the gap of 9.3 eV is DD-RSH-CAM's by our DFT code. DD-RSH-CAM's share of exact exchange falls from 100% at short range to 39% at long range, which is the inverse of the crystal's electronic permittivity, and is half way between at 0.3 Å.", "As the Fermi level rises through the gap, the defect's charge goes from +1 to 0, then −1. (+1/0) lies 0.74 eV above the valence-band top and 8.54 eV below the conduction-band bottom. (0/−1) lies 4.93 eV above the valence-band top and 4.34 eV below the conduction-band bottom.", "Counting from the valence-band top, the study from r²SCAN's energies, in HSE06's gap of 6.5 eV, has (+1/0) at 0.25 eV; (0/−1) at 2.98 eV. That puts (+1/0) 6.29 eV and (0/−1) 3.56 eV below HSE06's conduction-band bottom.", "At a charge of −1, it has 1 B at 1.39 Å and 3 Mg at 1.99 to 2.03 Å, where O had 1 B at 1.39 Å and 3 Mg at 2.05 to 2.11 Å. At a charge of 0, with one unpaired electron and 80% of the atoms' spin on one N, it has 1 B at 1.41 Å and 3 Mg at 2.10 to 2.29 Å, where O had 1 B at 1.39 Å and 3 Mg at 2.05 to 2.11 Å. At a charge of +1, it has 1 B at 1.40 Å and 2 Mg at 2.16 Å, where O had 1 B at 1.39 Å and 3 Mg at 2.05 to 2.11 Å (of which 1 Mg is now 2.35 Å away).", "At a charge of +1, DD-RSH-CAM leaves a force of 3.0 eV/Å, net of any in the perfect cell, on an atom, so that state might gain up to some tenths of an eV by relaxing.", "In the study in r²SCAN, the last hole at a charge of +1 is bound hardly more deeply, if at all, than one that traps itself in the perfect crystal, which gains 1.24 eV with its self-interaction avoided. So it may belong or pass to the host, and that charge may not be stable. In our tests on nine oxides of Zn, Cd or main-group metals, DD-RSH-CAM's gap was always wider than the measured one, by 0.7 eV on average. So this gap may be too wide, and levels may lie nearer one edge or both than is given."]}, "run_times": {"this_property": ["Our DFT code, r²SCAN DFPT permittivity and Born charges with their ground state (28 atoms, 32 k-points, further k-points of its own for the field's response): 15 s on 16 vCPUs (AMD EPYC).", "Our DFT code, RPA@r²SCAN dielectric matrix at one q-point with its ground state (28 atoms, 3 k-points, 1,132 empty bands, 150 eV screening cutoff): 23 s on 16 vCPUs (AMD EPYC).", "Our DFT code, DD-RSH-CAM single point (28 atoms, 24 k-points): 58 s on 16 vCPUs (AMD EPYC).", "Our DFT code, DD-RSH-CAM's screened stand-in single point with band energies (28 atoms, 24 k-points, bands at 2 k-points): 1.7 min on 16 vCPUs (AMD EPYC).", "Our DFT code, r²SCAN single point (28 atoms, 32 k-points): 9 s on 4 vCPUs (AMD EPYC).", "Our DFT code, HSE06 single point with band energies (28 atoms, 24 k-points, bands at 2 k-points): 66 s on 16 vCPUs (AMD EPYC).", "Our DFT code, r²SCAN single point with band energies (28 atoms, 108 k-points, bands at 4 k-points): 21 s on 4 vCPUs (AMD EPYC).", "Our DFT code, r²SCAN DFPT Γ-point phonons, permittivity and Born charges with their ground state (28 atoms, 32 k-points, further k-points of its own for the field's response): 67 s on 16 vCPUs (AMD EPYC).", "pydefect, finite-size charge corrections, 12 runs: 2 to 4 s each on 4 vCPUs (AMD EPYC), summing to 32 s.", "Its runs, timed or not, include those on the perfect crystal, and the semilocal search for the defect's structures."]}}